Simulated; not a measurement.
{"material": "amorphous Sn₆₅Zn₃₅ oxide", "family": "amorphous oxide semiconductors", "design": {"base": "Sn", "second": "Zn", "second_percent": 35, "third": null, "third_percent": 0, "fourth": null, "fourth_percent": 0}, "nominal_atomic_percent": {"O": 62.26, "Sn": 24.53, "Zn": 13.21}, "method": "One cell of this glass, which learned potentials quenched from the melt and DFT then relaxed. One cell's values scatter about the glass's. Springs kept the hot anions from pairing. So fast a quench leaves more disorder than a real glass has, and the composition may really crystallise or unmix. VASP then calculated the cells in r²SCAN+rVV10 at one k-point, without spin. A cell counts as relaxed if no force is over 0.15 eV/Å. A learned potential proposes how the ions follow a strain or a field, and directions in which it slides are pinned. That can leave one cell's modulus a fifth too high. The moduli are Voigt's averages, an upper bound. Neighbours are counted within 1.32 times the cation's usual distance to its three nearest anions, and their means are over the cations. The mean bond length averages each kind of bond's median. The formation energy is from the elements' crystals and molecules, whose runs had their own cutoff and k-meshes, with no correction. The electrons' responses are plain r²SCAN's. ε∞ is from our DFT code, by perturbation theory on a 3×3×3 mesh, with the cells as VASP had relaxed them. The ions' part of κ is VASP's, with Born charges from a finite field at one k-point. The spectrum is VASP's, of independent electrons on a 3×3×3 mesh, with the empty bands raised by HSE06's shift. Tauc's line is fitted where α is 30,000 to 200,000 per cm, and no gap is given where it ends well below the cells' lowest transitions. The index is at 633 nm, from our DFT code's ε∞, with that spectrum's dispersion.", "check_against_measurements": {"summary": "Against measurements on dense films and bulk glasses of oxides and oxynitrides, this method's mean error, and its root-mean-square error in a change, were: density 1% low and 5% (45 cases); Young's modulus 18% low and 21% (29 cases); index 1% high and 3% (34 cases); dielectric constant κ 3% low and 37% (76 cases); Tauc gap 13% low and 23% (31 cases, and 1 with no value). Over amorphous materials of all sorts, they were 1% high and 2% for 50 bond lengths, and 1% high and 13% for 53 coordination numbers. No formation energy or thermal conductivity was compared. Those cases had ε∞ from VASP's finite field at one k-point, so the index and κ with our DFT code's ε∞ haven't been compared with measurements.", "properties": {"density": {"bar": "met", "least_change_taken_as_resolved": "12%"}, "Young's modulus": {"bar": "missed, with an error in a change of 21% (23% among films), against a bar of 11% and 64% for predicting no change", "least_change_taken_as_resolved": "26%"}, "refractive index": {"bar": "missed, with an error in a change of 4.1% among films, against a bar of 3.5% and 19% for predicting no change", "least_change_taken_as_resolved": "7%"}, "dielectric constant κ": {"bar": "missed, with an error in a change of 37% (45% among films), against a bar of 15% and 90% for predicting no change", "least_change_taken_as_resolved": "57%"}, "mean bond length": {"bar": "missed, with an error in a change of 2.7% among films, against a bar of 2% and 22% for predicting no change", "least_change_taken_as_resolved": "4%"}, "mean coordination number": {"bar": "missed, with an error in a change of 13% (15% among films), against a bar of 10% and 69% for predicting no change", "least_change_taken_as_resolved": "17%"}}}, "atoms_in_the_cell": {"O": 61, "Sn": 24, "Zn": 13}, "density_g_per_cm3": 6.392, "youngs_modulus_gpa": 122.959, "mean_coordination": 5.405, "mean_bond_length_angstrom": 2.044, "formation_energy_ev_per_atom": -1.711, "static_dielectric_constant": 14.031, "refractive_index": 2.126, "bulk_modulus_gpa": 126.827, "shear_modulus_gpa": 45.934, "electronic_dielectric_constant": 4.286, "hse06_gap_between_levels_at_gamma_ev": 2.182, "failures": [], "structure_from_the_learned_potential": {"cubic_cell_side_angstrom": 10.689, "positions_angstrom": {"O": [[6.068, 1.765, 6.26], [3.185, 6.22, 1.537], [9.953, 4.976, 6.936], [7.37, 3.992, 5.821], [4.037, 4.603, 6.072], [8.462, 9.058, 2.287], [6.626, 3.977, 8.764], [5.828, 4.916, 3.776], [10.226, 7.017, 8.727], [10.111, 7.342, 3.716], [4.307, 3.054, 8.187], [2.138, 8.23, 9.743], [7.285, 7.014, 9.568], [1.509, 5.121, 5.157], [7.969, 10.682, 4.611], [6.167, 6.053, 6.861], [1.372, 10.211, 6.95], [2.085, 5.385, 7.742], [9.856, 1.408, 9.597], [4.196, 0.932, 0.628], [0.836, 2.886, 0.682], [4.6, 9.005, 9.458], [8.941, 7.602, 6.007], [2.808, 3.454, 2.642], [3.838, 7.9, 7.181], [9.381, 6.839, 0.724], [5.356, 10.08, 5.426], [4.178, 1.441, 3.923], [10.465, 9.967, 4.048], [4.494, 6.274, 9.476], [1.035, 2.957, 8.287], [3.102, 3.528, 10.509], [9.378, 10.027, 8.096], [9.01, 5.218, 4.43], [0.932, 8.238, 1.715], [2.795, 9.8, 4.135], [6.849, 7.717, 4.356], [8.848, 3.895, 1.835], [3.759, 7.135, 4.221], [10.065, 9.531, 0.029], [7.081, 2.133, 3.074], [7.777, 1.512, 0.37], [9.706, 1.619, 6.519], [9.43, 4.154, 9.79], [6.823, 8.92, 7.636], [5.943, 3.868, 0.627], [5.748, 10.267, 2.77], [3.538, 8.948, 1.646], [2.179, 2.303, 5.662], [1.308, 7.574, 5.928], [3.914, 0.219, 7.441], [7.146, 9.557, 0.141], [5.559, 7.337, 1.299], [1.785, 0.498, 1.732], [1.091, 5.725, 10.441], [0.685, 5.03, 2.613], [9.619, 0.974, 1.978], [6.561, 0.722, 8.994], [10.321, 2.814, 4.218], [7.565, 6.038, 2.247], [1.819, 0.442, 9.291]], "Sn": [[0.298, 7.682, 10.482], [0.208, 0.949, 7.926], [1.46, 3.438, 4.043], [10.484, 6.302, 5.488], [5.642, 7.424, 8.261], [9.58, 2.561, 0.557], [5.894, 10.669, 7.259], [7.167, 5.876, 5.078], [2.982, 6.404, 6.048], [6.882, 3.97, 2.327], [8.489, 10.621, 9.763], [7.488, 7.683, 0.94], [5.777, 3.761, 6.954], [9.562, 5.769, 2.467], [2.01, 4.589, 1.159], [2.352, 1.658, 0.09], [3.85, 7.624, 0.181], [0.26, 4.988, 8.699], [8.641, 8.768, 4.284], [2.79, 9.483, 8.284], [0.038, 10.026, 1.941], [3.697, 0.076, 2.486], [6.112, 0.959, 4.339], [2.638, 3.503, 7.201]], "Zn": [[7.922, 5.234, 9.461], [4.692, 4.386, 9.834], [5.448, 10.447, 10.481], [6.509, 2.487, 9.997], [9.28, 3.417, 5.912], [8.876, 8.177, 7.848], [7.635, 0.278, 2.028], [1.21, 9.354, 5.195], [3.277, 0.601, 5.521], [4.784, 6.151, 2.736], [9.66, 1.052, 4.589], [2.426, 7.882, 2.908], [5.114, 8.635, 4.211]]}}, "structure_relaxed_by_dft": {"cubic_cell_side_angstrom": 10.669, "positions_angstrom": {"O": [[6.064, 1.772, 6.245], [3.173, 6.208, 1.532], [9.942, 4.96, 6.922], [7.366, 3.993, 5.819], [4.03, 4.581, 6.061], [8.441, 9.04, 2.279], [6.619, 3.992, 8.748], [5.812, 4.907, 3.781], [10.199, 6.992, 8.702], [10.096, 7.333, 3.71], [4.314, 3.026, 8.181], [2.126, 8.211, 9.719], [7.274, 7.019, 9.541], [1.509, 5.121, 5.133], [7.948, 10.663, 4.605], [6.135, 6.054, 6.841], [1.379, 10.199, 6.927], [2.09, 5.362, 7.736], [9.841, 1.402, 9.581], [4.19, 0.942, 0.631], [0.838, 2.882, 0.675], [4.59, 8.995, 9.44], [8.9, 7.576, 5.994], [2.823, 3.433, 2.622], [3.828, 7.892, 7.163], [9.356, 6.822, 0.712], [5.346, 10.06, 5.423], [4.158, 1.441, 3.921], [10.443, 9.946, 4.039], [4.481, 6.269, 9.457], [1.037, 2.934, 8.279], [3.102, 3.525, 10.472], [9.37, 10.001, 8.074], [8.994, 5.205, 4.416], [0.921, 8.207, 1.708], [2.795, 9.766, 4.125], [6.825, 7.709, 4.335], [8.834, 3.895, 1.828], [3.745, 7.108, 4.225], [10.046, 9.516, 0.024], [7.071, 2.14, 3.083], [7.762, 1.511, 0.379], [9.68, 1.61, 6.498], [9.414, 4.135, 9.772], [6.815, 8.911, 7.616], [5.931, 3.858, 0.637], [5.736, 10.255, 2.759], [3.516, 8.935, 1.642], [2.174, 2.294, 5.659], [1.298, 7.56, 5.947], [3.913, 0.225, 7.444], [7.129, 9.527, 0.122], [5.544, 7.317, 1.294], [1.776, 0.501, 1.73], [1.085, 5.711, 10.42], [0.692, 5.02, 2.602], [9.61, 0.977, 1.986], [6.568, 0.732, 8.973], [10.318, 2.809, 4.203], [7.549, 6.036, 2.253], [1.82, 0.43, 9.28]], "Sn": [[0.292, 7.665, 10.453], [0.203, 0.943, 7.905], [1.482, 3.43, 4.035], [10.462, 6.293, 5.48], [5.631, 7.42, 8.247], [9.565, 2.554, 0.561], [5.889, 10.662, 7.245], [7.156, 5.878, 5.073], [2.975, 6.384, 6.046], [6.874, 3.971, 2.333], [8.473, 10.6, 9.74], [7.471, 7.671, 0.939], [5.769, 3.76, 6.941], [9.553, 5.762, 2.457], [2.013, 4.577, 1.15], [2.351, 1.659, 0.085], [3.838, 7.616, 0.183], [0.264, 4.965, 8.684], [8.615, 8.755, 4.276], [2.784, 9.465, 8.267], [0.04, 10.002, 1.936], [3.687, 0.078, 2.48], [6.092, 0.96, 4.33], [2.646, 3.479, 7.205]], "Zn": [[7.927, 5.244, 9.443], [4.702, 4.394, 9.829], [5.439, 10.442, 10.462], [6.513, 2.493, 9.968], [9.267, 3.407, 5.895], [8.833, 8.149, 7.842], [7.62, 0.287, 2.031], [1.202, 9.326, 5.183], [3.264, 0.586, 5.525], [4.772, 6.139, 2.731], [9.64, 1.056, 4.554], [2.409, 7.856, 2.912], [5.079, 8.61, 4.225]]}}, "run_times": ["r²SCAN response to a field in our DFT code, 4 runs (98 to 101 atoms): 26 to 29 s each on one H100."]}